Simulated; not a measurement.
{"formula": "NiPd2I6", "space_group": "C2/m", "property": "orbital make-up of the electronic states", "method": {"name": "r²SCAN+U+rVV10 (U = 2.4 eV on Ni), with Löwdin's projections of the states", "program": "our DFT code", "known_error": "In our tests on eleven compounds of Cr to Ni, VASP's U, which acts on other orbitals than our DFT code's, gave the d states 1 to 9 points more of the valence edge, in one made the lowest empty state another band's, and moved the d states' centre up by up to 0.4 eV and the anion's p down by up to 0.6 in the five where those were compared, while another choice of orbitals often changes a share by 10 to 60% of itself."}, "notes": ["Our DFT code projects the states on free atoms' orbitals, made orthogonal by Löwdin's method, and our own script averages over energy, so counts and shares are approximate.", "A shell's centre is the mean energy of the middle 80% of its filled states, over all its element's atoms, and its marks are the means around their 10% and 90% points. Its count includes its share of the bonds, so a formally empty shell has one too.", "Energies are from the Fermi level, and states are counted down to −12 eV, or −17 for I 5p. A shell may have gaps between its marks, so its centre is a mean and needn't be a level. Weight in a distant band can pull a mark far out, and the centre too.", "The U lowers the filled states of the shell that it acts on and raises the empty ones, so these figures depend on its size.", "Densities of states are of both spins, and are converged to about 5%, except beside narrow peaks and in dips. Those at the Fermi level are averaged over about 0.1 eV, so beside a steep edge they take in its tail.", "The rest of the states lies in shells that aren't named, such as most elements' outer s, or in no orbital, as between the atoms. Most metals' empty p shells aren't projected on, so their neighbours' counts and shares take in part of that weight.", "These states are calculated without spin–orbit coupling, which would split I 5p.", "The remaining notes are on the crystal's structure and ground state.", "r²SCAN+U+rVV10 can choose the wrong magnetic order, or give one to a crystal that really has none."], "caution": "The crystal's structure or ground state is in some doubt; see the notes after the results.", "structure": {"cell": {"a": 14.356, "b": 3.855, "c": 11.578, "beta": 114.18}, "sites": [["Ni", "2a", 0, 0, 0], ["Pd", "4i", 0.284, 0, 0.6757], ["I", "4i", 0.0804, 0, 0.2742], ["I", "4i", 0.3507, 0, 0.3702], ["I", "4i", 0.3709, 0, 0.0049]], "relaxed_in": "r²SCAN+U+rVV10 (U = 2.4 eV on Ni)", "starting_structure": "a calculated one from the Alexandria database"}, "values": {"filled_shells": {"Ni 3d": {"electrons_per_atom": 8.4, "centre_eV": -4.11, "lower_mark_eV": -5.7, "upper_mark_eV": -2.3}, "Pd 4d": {"electrons_per_atom": 9.1, "centre_eV": -2.73, "lower_mark_eV": -5.0, "upper_mark_eV": -1.1}, "I 5p": {"electrons_per_atom": 5.2, "centre_eV": -2.93, "lower_mark_eV": -5.2, "upper_mark_eV": -0.9}}, "states_at_the_fermi_level_per_eV_per_atom": 0.082, "mean_states_per_eV_per_atom_in_ranges_from_the_fermi_level": {"−1.5 to 0 eV": 0.77, "−0.3 to 0 eV": 0.072, "0 to 0.3 eV": 0.21, "0 to 1.5 eV": 0.34}, "shares_at_the_fermi_level_percent": {"I 5p": 71, "Pd 4d": 22, "Ni 3d": 4, "the rest": 4}, "states_at_the_fermi_level_per_eV_per_atom_of_its_element": {"Ni 3d": 0.029, "Pd 4d": 0.08, "I 5p": 0.088}}, "ground_state": {"method": "r²SCAN+U+rVV10", "program": "our DFT code", "energy_above_hull_meV_per_atom": 65, "magnetic_order": "antiferromagnetic"}, "notes_on_the_results": {"notes": ["Within 1.5 eV of the Fermi level the density of states, per eV and atom and averaged over about 0.1 eV, is highest (1.33) at −1.15 eV. Unaveraged, it is under 0.002, as in a gap or a very light band, from about +1.17 to +1.37 eV.", "The remaining notes are on the crystal's structure and ground state.", "The crystal's relaxation moved far from the starting structure.", "The electrons with a U may settle in several states, and this is the lowest that a search found in this cell.", "The crystal comes out as a metal with its U, which suits insulators: a U favours moments, and an order of charges or orbitals that would open a gap can be missed.", "Spin–orbit coupling takes the ground state's density of states at the Fermi level from 0.08 to 0.11 per eV per atom."]}, "run_times": {"this_property": ["Our DFT code, r²SCAN+U+rVV10 single point with density of states (18 atoms, 108 k-points, 595-point k-mesh for the density of states, spin-polarised): 4.9 min on 16 vCPUs (Intel Xeon)."]}}